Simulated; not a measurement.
{"formula": "CaLaCuTe3", "space_group": "Cmcm", "property": "refractive index and optical absorption", "method": {"name": "r²SCAN+rVV10 by independent particles, moved to HSE06's gap, without excitons, local fields, phonons or spin–orbit coupling", "program": "dft", "known_error": "In our tests on 54 crystals with direct gaps over 1.2 eV, it missed the refractive index measured below the gap by 3% on average, while Abbe numbers were about a quarter too high, and absorption near the edge was often only half the measured."}, "notes": ["If p, d or f levels of Te form a band edge, spin–orbit coupling mixes them, which can brighten a weak or forbidden transition, though not one that parity forbids, and can shrink the spread between polarisations. r²SCAN+rVV10 misplaces the f levels of La, so the transitions from or to them are unreliable.", "The onsets share the error of HSE06's gap. In our tests on 80 compounds of Cu or Ag, HSE06 missed the measured gap by 0.35 eV on average, and was usually too narrow.", "Coordinates of k are in the reciprocal axes of the conventional cell.", "The remaining notes are on the crystal's structure and ground state.", "r²SCAN+rVV10 puts Cu's and Ag's filled d levels too high, so such a compound's gap is typically 0.6 to 1.1 eV too narrow, and can close.", "With spin–orbit coupling a gap in r²SCAN+rVV10 is usually too narrow, so it needn't be nearer the real one than the gap without."], "caution": "Some of these results are doubtful; see the notes after them.", "values": {"refractive_index_at_long_wavelengths": 2.89, "electronic_permittivity": 8.35, "refractive_index_at_589_nm": 3.45, "refractive_index_at_589_nm_by_polarisation": {"along a": 3.35, "along b": 3.55, "along c": 3.47}, "birefringence_at_long_wavelengths": 0.025, "birefringence_at_589_nm": 0.207, "abbe_number": null, "onset_of_direct_absorption_at_1_per_μm_eV": 1.83, "onset_above_band_gap_eV": 0.57, "onset_of_direct_absorption_at_10_per_μm_eV": 2.76, "direct_absorption_at_589_nm_per_μm": 4.7, "efficiency_of_an_ideal_solar_cell_0.5_μm_thick_by_direct_absorption_percent": 16.6}, "structure": {"cell": {"a": 4.329, "b": 14.123, "c": 11.857}, "sites": [["Ca", "4c", 0, 0.243, 0.25], ["La", "4a", 0, 0, 0], ["Cu", "4c", 0, 0.5274, 0.25], ["Te", "4c", 0, 0.9144, 0.25], ["Te", "8f", 0, 0.3509, 0.5824]], "relaxed_in": "r²SCAN+rVV10", "starting_structure": "a calculated one from the Open Quantum Materials Database"}, "ground_state": {"method": "r²SCAN+rVV10", "program": "dft", "energy_above_hull_meV_per_atom": 75, "magnetic_order": "none"}, "notes_on_the_results": {"notes": ["Every transition is moved up by 0.40 eV, which makes the least direct gap 1.59 eV, as in HSE06. The band gap in HSE06 is 1.26 eV, and without phonons nothing is absorbed between the two.", "The transition across r²SCAN+rVV10's least direct gap, at a point near k = (0, 0.83, 0), is forbidden or nearly so: its Kane energy 2|p|²/m is under 0.01 eV. The first transition at that point whose mean Kane energy is 1 eV or more lies 1.19 eV higher.", "Some polarisation reaches 1 per μm at 1.80 eV, and at 2.09 eV all of them do, a spread of 0.28 eV. By axis, it is first reached at 1.87 eV along a, 1.80 eV along b and 2.09 eV along c.", "Up to 9 eV, the mean ε₂, smoothed by 0.1 eV, has peaks of 13 at 3.4 eV and 10 at 5.4 eV.", "Light of 589 nm lies above the direct gap, so the index there is the real part of a complex one, which we haven't tested and which can change fast with the wavelength. The mean index rises by 0.2987 from 656 to 486 nm, for an Abbe number of 8.2, which doesn't count, since the crystal absorbs at or near those wavelengths.", "Sunlight (AM1.5G) offers 37.2 mA/cm² above the band gap of 1.26 eV, of which a film 500 nm thick on a mirror, with no reflection at its front, absorbs 19.1 by direct transitions. With only the radiative loss of a perfect absorber with that gap, a film's efficiency would be 16.6%. With so indirect a gap a real film also absorbs with a phonon's help, as silicon does, and could be far more efficient.", "Spin–orbit coupling, which is left out, narrows the least direct gap by 0.19 eV, and may move the onsets by as much. The absorption at 589 nm could then be much stronger."]}, "run_times": {"this_property": ["HSE06 single point with band energies (12 atoms, 81 k-points, bands at 6 k-points): 49 s on 32 vCPUs (Intel Xeon).", "r²SCAN+rVV10 single point with independent-particle optics (12 atoms, 81 k-points, 186 bands, k·p interpolation between the k-points): 3.7 min on 4 vCPUs (Intel Xeon).", "r²SCAN+rVV10 single point with independent-particle optics (12 atoms, 81 k-points, 1 k-point for the optics, 54 empty bands): 72 s on 4 vCPUs (Intel Xeon).", "Together these used 46 vCPU-minutes."]}}